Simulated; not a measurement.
{"formula": "Mo2O3", "space_group": "R-3c", "property": "band gap", "method": {"name": "HSE06, without phonons or spin–orbit coupling", "program": "dft", "known_error": "In our one test on a magnet of a 4d or 5d metal HSE06's gap was about 2 eV wider than the measured one, and in 44 magnetic insulators of 3d metals it missed by 0.7 eV on average."}, "notes": ["HSE06's band edges were sought on its k-mesh, at points where the ground state's bands lie at or near their edges, and where its own levels pointed to a narrower gap. So a place that symmetry doesn't fix is usually taken from those bands, and is only rough.", "Excitations within a partly filled d shell can absorb light far below this gap.", "An atomic sphere holds only a third to three quarters of a 4d or 5d ion's spin.", "Coordinates of k are in the reciprocal axes of the conventional cell.", "The remaining notes are on the crystal's structure and ground state.", "The gap in r²SCAN+U may be too narrow, but a U on Mo or W can also open a gap in a crystal that is really a metal.", "r²SCAN+U can choose the wrong magnetic order, or give one to a crystal that really has none."], "caution": "Some of these results are doubtful; see the notes after them.", "values": {"band_gap_eV": 2.8, "gap_type": "indirect", "valence_top_at": "near k = (0, 0.35, 0.8)", "conduction_bottom_at": "near k = (0.03, 0.04, 0.7)", "least_direct_gap_eV": 2.87, "least_direct_gap_at": "near k = (0, 0.08, 0.54)", "sizes_of_the_largest_moments_within_atomic_spheres_μB": {"Mo": 1.6}}, "structure": {"cell": {"a": 5.293, "c": 14.885}, "sites": [["Mo", "12c", 0, 0, 0.1546], ["O", "18e", 0.3099, 0, 0.25]], "relaxed_in": "r²SCAN+U (U = 2.7 eV on Mo)", "starting_structure": "a calculated one from the Open Quantum Materials Database"}, "ground_state": {"method": "r²SCAN+U", "program": "dft", "energy_above_hull_meV_per_atom": 0, "band_gap_eV": 3.4, "magnetic_order": "antiferromagnetic"}, "notes_on_the_results": {"notes": ["HSE06 can hold up moments and open a false gap in a compound of a 4d or 5d metal that is really a metal, as many ruthenates and molybdates are.", "The remaining notes are on the crystal's structure and ground state.", "The crystal's relaxation moved far from the starting structure.", "The lowest calculated mixture of competing phases rests on the fitted energy of Mo, with which that metal's compounds are usually off by 0.1 eV for each of its atoms, and seldom by over 0.3. Alloys and other metal-rich compounds of Mo are left out in r²SCAN+U, and one of them might lower the mixture.", "A U works against bonds between atoms of Mo or W, and favours moments in their place: in our tests with r²SCAN, it removed the pairs of MoO₂'s measured structure, and took the real La₂Mo₂O₇ from 9 to 67 meV per atom above the hull. Here such atoms have moments and lie near enough to bond, so those moments, the structure and any gap may be false, and the crystal may seem more stable than it is."]}, "run_times": {"this_property": ["HSE06 single point with band energies (10 atoms, 50 k-points, bands at 6 k-points, spin-polarised): 27 s on 16 vCPUs (AMD EPYC).", "PBEsol+U single point (10 atoms, 25 k-points, spin-polarised): 6 s on 4 vCPUs (AMD EPYC).", "HSE06 single point (10 atoms, 50 k-points, spin-polarised): 24 s on 16 vCPUs (AMD EPYC).", "Together these used 14 vCPU-minutes."]}}